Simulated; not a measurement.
{"formula": "Rb3Ti2Br9", "space_group": "Cmc2_1", "property": "phonon spectrum", "method": {"name": "harmonic phonons by finite displacements in r²SCAN+U+rVV10", "program": "Our DFT code for the forces and phonopy 4.13 for the interpolation, with our own scripts for the force constants and sums", "known_error": "In our tests of r²SCAN, 11 of 136 crystals with a measured structure had an imaginary mode, and in 7 crystals whose lowest mode was at 20i to 73i cm⁻¹, VASP's lay within 9 cm⁻¹ of it."}, "notes": ["The force constants are from frozen waves at 6 distinct wavevectors, on a superlattice that is at least 14 Å across.", "The LO–TO splitting is from Born charges and ε∞ found by perturbation theory in our DFT code with PBEsol+U, on the crystal as relaxed in PBEsol+U, with a U of 4 eV on Ti, so the longitudinal modes and the highest frequency are less sure than the rest.", "The optical frequencies at Γ are without the shift of the longitudinal modes.", "The zone's boundary is listed only where a wave doubles the cell.", "The dispersion's lines are in the reciprocal axes of the conventional cell, and run from Γ up to the wave that doubles the primitive cell. A point with * is interpolated, which is least sure for the lowest branches, and can make a real mode imaginary. At ζ = 0 the longitudinal modes have their shift for that direction. A mode with * that lies below the lowest calculated one may be the interpolation's own error.", "A negative frequency is an imaginary one.", "Wavevectors q are in the reciprocal axes of the conventional cell. After ≡ comes the shortest equivalent one.", "The remaining notes are on the crystal's structure and ground state.", "In our tests on five chlorides and bromides, the gap in r²SCAN with a U was up to 1.5 eV too narrow.", "r²SCAN+U+rVV10 can choose the wrong magnetic order, or give one to a crystal that really has none.", "A U can give moments to a compound with one d electron that really has none, as it does the metal SrVO₃, and VO₂, whose ions really pair.", "With a U, an order of the d orbitals can distort a crystal far more than it really does."], "caution": "Some of these results are doubtful; see the notes after them.", "values": {"has_imaginary_modes": null, "highest_frequency_cm-1": 305, "optical_frequencies_at_gamma_cm-1": [-4, 14, 14, 15, 16, 23, 24, 31, 35, 37, 39, 44, 44, 44, 49, 49, 49, 50, 50, 51, 52, 52, 53, 53, 54, 54, 58, 58, 58, 59, 60, 60, 61, 67, 68, 69, 73, 80, 82, 85, 86, 87, 87, 91, 95, 98, 100, 105, 108, 108, 109, 110, 112, 113, 113, 114, 116, 117, 117, 127, 128, 134, 137, 139, 141, 166, 172, 176, 177, 227, 228, 251, 252, 254, 256, 260, 273, 278, 289, 296, 296], "highest_longitudinal_frequency_at_gamma_cm-1": 303, "frequencies_at_zone_boundary_cm-1": {"q = (0, 0, 1/2)": [-2, -2, 8, 8, 14, 14, 23, 23, 24, 24, 25, 25, 40, 40, 44, 44, 45, 45, 49, 49, 49, 49, 51, 51, 53, 53, 54, 54, 58, 58, 59, 59, 60, 60, 67, 67, 68, 68, 70, 70, 82, 82, 85, 85, 87, 87, 94, 94, 99, 99, 107, 107, 108, 108, 112, 112, 113, 113, 115, 115, 117, 117, 127, 127, 136, 136, 140, 140, 170, 170, 177, 177, 227, 227, 253, 253, 255, 255, 276, 276, 289, 289, 296, 296], "q = (1, 0, 0) ≡ (0, 1, 0)": [8, 17, 22, 23, 31, 31, 31, 33, 35, 40, 42, 43, 43, 45, 47, 47, 49, 50, 51, 52, 54, 54, 54, 55, 55, 55, 56, 57, 60, 60, 60, 61, 62, 66, 67, 68, 68, 71, 76, 77, 78, 78, 81, 82, 82, 85, 93, 93, 95, 96, 101, 102, 105, 105, 109, 112, 112, 114, 114, 114, 120, 120, 121, 122, 129, 135, 149, 151, 164, 164, 172, 172, 206, 214, 244, 249, 253, 254, 259, 274, 274, 275, 292, 305], "q = (1, 0, 1/2) ≡ (0, 1, 1/2)": [15, 15, 25, 25, 25, 25, 33, 33, 40, 40, 41, 41, 46, 46, 47, 47, 49, 49, 52, 52, 53, 53, 55, 55, 55, 55, 56, 56, 60, 60, 60, 60, 66, 66, 68, 68, 68, 68, 77, 77, 78, 78, 79, 79, 85, 85, 94, 94, 94, 94, 101, 101, 105, 105, 111, 111, 113, 113, 114, 114, 120, 120, 122, 122, 132, 132, 150, 150, 164, 164, 172, 172, 210, 210, 247, 247, 253, 253, 265, 265, 275, 275, 300, 300], "q = (1/2, 1/2, 0)": [19, 22, 23, 27, 32, 35, 36, 36, 37, 39, 43, 44, 45, 46, 47, 47, 48, 49, 51, 53, 54, 55, 56, 56, 57, 58, 58, 58, 59, 60, 61, 61, 64, 65, 66, 67, 72, 74, 76, 78, 79, 79, 80, 81, 83, 86, 90, 92, 99, 100, 104, 104, 106, 107, 108, 110, 113, 113, 115, 116, 118, 119, 120, 120, 137, 139, 149, 152, 163, 164, 170, 170, 237, 244, 249, 250, 254, 257, 265, 276, 276, 280, 284, 295], "q = (1/2, 1/2, 1/2)": [20, 20, 25, 25, 33, 33, 35, 35, 39, 39, 45, 45, 46, 46, 47, 47, 50, 50, 52, 52, 54, 54, 55, 55, 56, 56, 57, 57, 58, 58, 63, 63, 65, 65, 67, 67, 72, 72, 76, 76, 78, 78, 82, 82, 85, 85, 89, 89, 100, 100, 104, 104, 106, 106, 110, 110, 113, 113, 116, 116, 118, 118, 120, 120, 138, 138, 151, 151, 164, 164, 170, 170, 240, 240, 250, 250, 254, 254, 270, 270, 281, 281, 289, 289]}, "dispersion_cm-1": {"(ζ, 0, 0)": {"ζ = 0": [-4, 0, 0, 0, 14, 15, 15, 16, 23, 24, 31, 35, 37, 39, 44, 44, 44, 49, 49, 49, 50, 50, 51, 52, 53, 53, 53, 54, 54, 57, 58, 59, 60, 60, 61, 67, 67, 69, 69, 75, 80, 85, 86, 87, 87, 87, 91, 95, 98, 100, 105, 108, 109, 110, 110, 112, 113, 113, 114, 116, 117, 117, 127, 128, 134, 138, 139, 141, 166, 172, 176, 177, 228, 236, 251, 252, 256, 260, 273, 278, 280, 289, 296, 296], "ζ = 1/12*": [-4, 5, 9, 12, 15, 17, 18, 18, 23, 24, 31, 36, 37, 40, 44, 44, 45, 49, 49, 50, 50, 50, 51, 51, 52, 53, 53, 54, 55, 58, 58, 59, 60, 60, 61, 67, 67, 69, 70, 75, 80, 85, 85, 86, 87, 88, 90, 94, 98, 101, 105, 108, 109, 110, 110, 111, 113, 114, 114, 116, 117, 117, 126, 127, 135, 138, 139, 141, 166, 171, 176, 177, 229, 236, 250, 252, 257, 259, 273, 278, 281, 288, 295, 295], "ζ = 1/2*": [14, 25, 27, 32, 34, 36, 37, 37, 39, 40, 41, 44, 45, 46, 47, 48, 49, 49, 50, 51, 52, 52, 54, 54, 56, 57, 57, 58, 59, 60, 61, 62, 63, 64, 65, 65, 72, 75, 76, 76, 78, 80, 81, 82, 83, 88, 90, 90, 100, 101, 103, 105, 107, 107, 108, 109, 112, 113, 116, 117, 118, 118, 119, 120, 140, 142, 146, 148, 163, 164, 170, 170, 239, 244, 247, 253, 253, 257, 272, 274, 279, 280, 281, 289], "ζ = 1": [8, 17, 22, 23, 31, 31, 31, 33, 35, 40, 42, 43, 43, 45, 47, 47, 49, 50, 51, 52, 54, 54, 54, 55, 55, 55, 56, 57, 60, 60, 60, 61, 62, 66, 67, 68, 68, 71, 76, 77, 78, 78, 81, 82, 82, 85, 93, 93, 95, 96, 101, 102, 105, 105, 109, 112, 112, 114, 114, 114, 120, 120, 121, 122, 129, 135, 149, 151, 164, 164, 172, 172, 206, 214, 244, 249, 253, 254, 259, 274, 274, 275, 292, 305]}, "(0, ζ, 0)": {"ζ = 0": [-4, 0, 0, 0, 14, 14, 15, 16, 23, 24, 31, 35, 37, 39, 44, 44, 45, 49, 49, 49, 50, 50, 51, 52, 53, 53, 53, 54, 54, 58, 58, 58, 60, 60, 61, 67, 68, 69, 73, 75, 80, 82, 85, 86, 87, 87, 91, 95, 97, 100, 105, 108, 108, 109, 110, 112, 113, 113, 114, 116, 117, 117, 127, 128, 134, 137, 139, 142, 166, 172, 176, 177, 227, 228, 251, 252, 254, 256, 260, 273, 288, 292, 296, 303], "ζ = 1/6*": [-5, 4, 7, 11, 13, 18, 18, 19, 25, 26, 31, 35, 37, 40, 44, 45, 46, 49, 49, 49, 50, 50, 51, 52, 53, 53, 54, 54, 55, 58, 58, 58, 60, 60, 62, 67, 68, 69, 73, 75, 80, 81, 85, 86, 86, 87, 91, 95, 97, 100, 105, 107, 108, 109, 110, 112, 113, 114, 114, 116, 117, 118, 126, 127, 134, 137, 140, 142, 166, 171, 176, 177, 225, 227, 250, 252, 254, 256, 260, 274, 286, 290, 295, 303], "ζ = 1/2*": [-2, 3, 13, 18, 26, 27, 30, 32, 35, 36, 37, 38, 39, 42, 45, 46, 47, 48, 49, 50, 50, 51, 52, 52, 53, 54, 55, 56, 57, 57, 58, 59, 60, 63, 65, 65, 69, 72, 73, 74, 78, 81, 82, 84, 85, 85, 92, 95, 95, 99, 105, 105, 106, 108, 109, 112, 112, 114, 114, 116, 118, 119, 123, 124, 132, 136, 145, 147, 165, 168, 174, 175, 216, 221, 247, 253, 254, 255, 259, 277, 278, 283, 292, 304], "ζ = 1": [8, 17, 22, 23, 31, 31, 31, 33, 35, 40, 42, 43, 43, 45, 47, 47, 49, 50, 51, 52, 54, 54, 54, 55, 55, 55, 56, 57, 60, 60, 60, 61, 62, 66, 67, 68, 68, 71, 76, 77, 78, 78, 81, 82, 82, 85, 93, 93, 95, 96, 101, 102, 105, 105, 109, 112, 112, 114, 114, 114, 120, 120, 121, 122, 129, 135, 149, 151, 164, 164, 172, 172, 206, 214, 244, 249, 253, 254, 259, 274, 274, 275, 292, 305]}, "(0, 0, ζ)": {"ζ = 0": [-4, 0, 0, 0, 14, 14, 15, 16, 23, 24, 31, 35, 37, 39, 44, 44, 45, 49, 49, 49, 50, 50, 51, 52, 53, 53, 54, 54, 55, 57, 58, 59, 60, 60, 61, 67, 68, 69, 72, 73, 80, 82, 85, 86, 87, 87, 91, 95, 97, 100, 105, 108, 108, 109, 112, 112, 113, 113, 115, 116, 117, 117, 127, 128, 134, 137, 139, 141, 170, 172, 176, 177, 227, 228, 251, 254, 255, 256, 273, 278, 288, 289, 296, 296], "ζ = 1/4*": [-3, -1, 3, 12, 13, 14, 14, 18, 24, 24, 28, 33, 37, 42, 43, 44, 44, 48, 49, 49, 50, 50, 51, 51, 53, 53, 53, 54, 56, 58, 59, 60, 60, 60, 62, 67, 68, 69, 70, 72, 80, 83, 84, 86, 87, 87, 92, 94, 98, 100, 106, 108, 108, 109, 112, 112, 113, 113, 115, 116, 117, 117, 127, 128, 135, 137, 139, 141, 170, 171, 176, 177, 227, 228, 251, 254, 255, 256, 274, 277, 288, 289, 296, 296], "ζ = 1/2": [-2, -2, 8, 8, 14, 14, 23, 23, 24, 24, 25, 25, 40, 40, 44, 44, 45, 45, 49, 49, 49, 49, 51, 51, 53, 53, 54, 54, 58, 58, 59, 59, 60, 60, 67, 67, 68, 68, 70, 70, 82, 82, 85, 85, 87, 87, 94, 94, 99, 99, 107, 107, 108, 108, 112, 112, 113, 113, 115, 115, 117, 117, 127, 127, 136, 136, 140, 140, 170, 170, 177, 177, 227, 227, 253, 253, 255, 255, 276, 276, 289, 289, 296, 296]}}, "density_of_states": {"bin_width_cm-1": 20, "percent_of_modes": [3, 10, 24, 13, 10, 15, 4, 3, 5, 0, 0, 2, 5, 3, 3, 0], "percent_imaginary": "<0.1"}, "mean_frequency_cm-1": null, "zero_point_energy_meV_per_atom": null, "vibrational_entropy_J_per_K_mol_atoms": null, "isochoric_heat_capacity_J_per_K_mol_atoms": null}, "structure": {"cell": {"a": 7.363, "b": 12.902, "c": 18.626}, "sites": [["Rb", "4a", 0, 0.0068, 0], ["Rb", "4a", 0, 0.3241, 0.3219], ["Rb", "4a", 0, 0.338, 0.6792], ["Ti", "4a", 0, 0.3366, 0.094], ["Ti", "4a", 0, 0.3431, 0.9086], ["Br", "4a", 0, 0.1679, 0.1633], ["Br", "4a", 0, 0.1779, 0.836], ["Br", "4a", 0, 0.4992, 0.5047], ["Br", "8b", 0.2412, 0.2579, 0.9995], ["Br", "8b", 0.2465, 0.0869, 0.6641], ["Br", "8b", 0.2477, 0.4268, 0.8377]], "relaxed_in": "r²SCAN+U+rVV10 (U = 1.4 eV on Ti)", "starting_structure": "a calculated one from the Materials Cloud three-dimensional crystals database, as copied in the data set Massive Atomic Diversity"}, "ground_state": {"method": "r²SCAN+U+rVV10", "program": "our DFT code", "energy_above_hull_meV_per_atom": 0, "magnetic_order": "ferromagnetic", "kind_of_order_is_decided_in_this_method": false}, "notes_on_the_results": {"notes": ["It isn't settled whether any mode is imaginary. The lowest calculated mode is 4i cm⁻¹ at Γ. That mode's stiffness is within the calculation's noise of zero. It has 67% of its kinetic energy on Br and 23% on Rb, and moves the atoms mostly along a.", "The sums over the modes don't count as values, since they need every mode to be real, which is in doubt. With every imaginary mode taken as a real one of the same size, the sums over the zone give a mean frequency of 105 cm⁻¹, a zero-point energy of 19.5 meV per atom, and at 298 K an entropy of 48.3 and a heat capacity of 24.2 J/(K·mol of atoms). The lowest gap in the spectrum runs from 152 to 163 cm⁻¹.", "The forces are those of its calculated ferromagnetic order at 0 K.", "Its d or f orbitals are ordered, and how its modes split depends on which of their states the search found.", "The remaining notes are on the crystal's structure and ground state.", "The crystal's relaxation began in space group P6_3/mmc with 28 atoms in the primitive cell, and didn't keep that symmetry.", "The magnetic order is undecided, since the lowest states are too close to rank with confidence.", "The gap depends on the order: in r²SCAN+U+rVV10 and on the same k-points, another state, with opposed spins and no net moment, has a gap that is 0.07 eV wider."]}, "run_times": {"this_property": ["Our DFT code, r²SCAN+U+rVV10 single point, 213 runs (spin-polarised): from 2.0 min (28 atoms, 64 k-points) to 12 min (56 atoms, 32 k-points) on 16 vCPUs, summing to 20 h.", "Our DFT code, PBEsol+U single point, 2 runs (28 atoms, 12 k-points, spin-polarised): 51 to 76 s each on 4 vCPUs (AMD EPYC).", "Our DFT code, PBEsol+U search for the lowest filling of the orbitals (28 atoms, 4 k-points, spin-polarised, light settings): 9.9 min on 4 vCPUs (AMD EPYC).", "Our DFT code, PBEsol+U relaxation, 2 runs (28 atoms, spin-polarised): 51 s (12 k-points, 7 steps) and 71 s (50 k-points, 2 steps) on 16 vCPUs (AMD EPYC).", "Our DFT code, PBEsol+U single point with band energies, 2 runs (28 atoms, 50 k-points, spin-polarised): 42 s (bands at 4 k-points) and 60 s (bands at 28 k-points) on 16 vCPUs (AMD EPYC).", "Our DFT code, PBEsol+U DFPT permittivity and Born charges with their ground state (28 atoms, 24 k-points, 96-point k-mesh for the field's response in a reduced basis, spin-polarised): 12 min on 16 vCPUs (AMD EPYC).", "phonopy, phonon spectrum and thermal properties from given force constants (28 atoms): 6 s on 4 vCPUs (AMD EPYC).", "phonopy, phonon density of states from given force constants (28 atoms): 3 s on 4 vCPUs (AMD EPYC).", "phonopy, phonon dispersion from given force constants (28 atoms): 2 s on 4 vCPUs (AMD EPYC).", "Together these used 325 vCPU-hours."]}}